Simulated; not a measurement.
{"material": "amorphous Al₉₅Ta₅ oxide", "family": "amorphous high-κ oxides", "design": {"base": "Al", "second": "Ta", "second_percent": 5, "third": null, "third_percent": 0, "fourth": null, "fourth_percent": 0, "nitrogen": 0}, "nominal_atomic_percent": {"Al": 37.25, "O": 60.78, "Ta": 1.96}, "method": "The learned potential PET-MAD-S 1.6 cooled 6 melts of about 102 atoms (starting temperature 3200 to 3500 K) at 69 to 78 K/ps, with its pressure corrected to DFT's, to 45% of their starting temperature, and then to 300 K in a few ps. r²SCAN+rVV10 then relaxed each glass's atoms and volume at 0 K. Springs kept the hot anions from pairing. So fast a quench leaves more disorder than a real glass has, and the composition may really crystallise or unmix. VASP then calculated the cells in r²SCAN+rVV10 at one k-point, without spin. A cell counts as relaxed if no force is over 0.15 eV/Å. A learned potential proposes how the ions follow a strain or a field, and directions in which it slides are pinned. That can leave one cell's modulus a fifth too high. The moduli are Voigt's averages, an upper bound. Neighbours are counted within 1.32 times the cation's usual distance to its three nearest anions, and their means are over the cations. The mean bond length averages each kind of bond's median. The formation energy is from the elements' crystals and molecules, whose runs had their own cutoff and k-meshes, with no correction. The electrons' responses are plain r²SCAN's. The spectrum is of independent electrons on a finer mesh, with the empty bands raised by HSE06's shift. Tauc's line is fitted where α is 30,000 to 200,000 per cm, and no gap is given where it ends well below the cells' lowest transitions. The index is at 633 nm, from ε∞ in a finite field, with that spectrum's dispersion.", "check_against_measurements": {"summary": "Against measurements on dense films and bulk glasses of oxides and oxynitrides, this method's mean error, and its root-mean-square error in a change, were: density 1% low and 5% (45 cases); Young's modulus 18% low and 21% (29 cases); index 1% high and 3% (34 cases); dielectric constant κ 3% low and 37% (76 cases); Tauc gap 13% low and 23% (31 cases, and 1 with no value). Over amorphous materials of all sorts, they were 1% high and 2% for 50 bond lengths, and 1% high and 13% for 53 coordination numbers. No formation energy or thermal conductivity was compared.", "properties": {"density": {"bar": "met", "least_change_taken_as_resolved": "12%"}, "Young's modulus": {"bar": "missed, with an error in a change of 21% (23% among films), against a bar of 11% and 64% for predicting no change", "least_change_taken_as_resolved": "26%"}, "refractive index": {"bar": "missed, with an error in a change of 4.1% among films, against a bar of 3.5% and 19% for predicting no change", "least_change_taken_as_resolved": "7%"}, "dielectric constant κ": {"bar": "missed, with an error in a change of 37% (45% among films), against a bar of 15% and 90% for predicting no change", "least_change_taken_as_resolved": "57%"}, "Tauc gap": {"bar": "missed, with an error in a change of 23%, against a bar of 9% and 39% for predicting no change", "least_change_taken_as_resolved": "26%"}, "mean bond length": {"bar": "missed, with an error in a change of 2.7% among films, against a bar of 2% and 22% for predicting no change", "least_change_taken_as_resolved": "4%"}, "mean coordination number": {"bar": "missed, with an error in a change of 13% (15% among films), against a bar of 10% and 69% for predicting no change", "least_change_taken_as_resolved": "17%"}}}, "density_g_per_cm3": {"mean": 3.54, "standard_error": 0.031, "cells": 6}, "youngs_modulus_gpa": {"mean": 157.622, "standard_error": 4.464, "cells": 6}, "refractive_index": {"mean": 1.703, "standard_error": 0.008, "cells": 4}, "static_dielectric_constant": {"mean": 8.652, "standard_error": 0.434, "cells": 4}, "tauc_gap_ev": {"mean": 5.401, "standard_error": 0.16, "cells": 4}, "mean_coordination": {"mean": 4.596, "standard_error": 0.048, "cells": 6}, "mean_bond_length_angstrom": {"mean": 1.817, "standard_error": 0.004, "cells": 6}, "formation_energy_ev_per_atom": {"mean": -3.212, "standard_error": 0.007, "cells": 6}, "reuss_lower_bound_on_youngs_modulus_gpa": 150.547, "neighbours": {"Al": {"O": {"number": 4.526, "median_distance_angstrom": 1.805}}, "O": {"Al": {"number": 2.774, "median_distance_angstrom": 1.805}, "Ta": {"number": 0.191, "median_distance_angstrom": 2.003}}, "Ta": {"O": {"number": 5.917, "median_distance_angstrom": 2.003}}}, "spectrum": {"note": "Near and below the gap it includes the defect states that so fast a quench leaves.", "photon_energy_ev": [4.4, 4.9, 5.4, 5.9, 6.4, 6.9, 7.4, 7.9, 8.4], "epsilon_2": [0.0, 0.001, 0.018, 0.108, 0.308, 0.694, 1.011, 1.177, 1.282]}, "notes_on_the_results": {"remarks": ["HSE06's highest filled and lowest empty levels at Γ, which may be a defect's, lie 4.95, 5.64, 4.76, 5.22 eV apart in the cells. It puts the six levels on each side of the gap 1.19 eV further apart, on average, than r²SCAN does.", "Tauc's line is fitted to the cells' mean r²SCAN spectrum of independent electrons, raised by that much, where α is 30,000 to 200,000 cm⁻¹. α first reaches 10,000 cm⁻¹ at 5.70 eV and 100,000 cm⁻¹ at 6.75 eV.", "The cells' own indices are 1.681, 1.714, 1.716, 1.699, and those cells' mean density is 3.532 g/cm³."]}, "run_times": ["melt and quench on the learned potential PET-MAD-S 1.6 (with VASP's single points, to correct its pressure), 6 runs (102 atoms): 7,473 to 7,563 s each on 4 vCPUs (AMD EPYC).", "r²SCAN+rVV10 relaxation in VASP, 6 runs (102 atoms): 227 to 491 s each on 16 vCPUs (AMD EPYC).", "r²SCAN response to a field in VASP, 4 runs (102 atoms): 699 to 1,402 s each on 16 vCPUs (AMD EPYC).", "r²SCAN+rVV10 force constants in VASP, 4 runs (102 atoms): 402 to 657 s each on 16 vCPUs (AMD EPYC).", "r²SCAN+rVV10 elastic constants in VASP, 6 runs (102 atoms): 516 to 1,058 s each on 16 vCPUs (AMD EPYC, Intel Xeon).", "HSE06 levels in VASP, 4 runs (102 atoms): 90 to 175 s each on 16 vCPUs (AMD EPYC).", "r²SCAN optical spectrum in VASP, 4 runs (102 atoms): 460 to 965 s each on 16 vCPUs (AMD EPYC, Intel Xeon)."]}